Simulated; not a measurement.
{"material": "amorphous Hf₇₄Ti₁₅Sc₁₁ oxide", "nominal_atomic_percent": {"Hf": 25.13, "O": 66.04, "Sc": 3.74, "Ti": 5.09}, "how_its_cells_were_made": "The learned potential PET-MAD-S 1.6 cooled 6 melts of about 100 atoms (starting temperature 4100 to 4500 K) at 91 to 280 K/ps, with its pressure corrected to DFT's, to 45% of their starting temperature, and then to 300 K in a few ps. VASP, in r²SCAN+rVV10 without spin, then relaxed each glass's atoms and volume at 0 K. Springs kept the hot anions from pairing. So fast a quench leaves more disorder than a real glass has, and the composition may really crystallise or unmix.", "cell": "Number 5 of 6. One cell's values scatter about the glass's.", "atoms_in_the_cell": {"Hf": 25, "O": 66, "Sc": 4, "Ti": 5}, "structure": {"method": "A learned potential's quench, last relaxed in r²SCAN+rVV10 by our DFT code.", "cubic_cell_side_angstrom": 10.633, "positions_angstrom": {"Hf": [[4.66, 6.89, 5.9], [2.6, 6.61, 3.44], [7.23, 1.56, 4.2], [6.42, 10.21, 6.75], [6.72, 9.41, 0.13], [4.31, 7.43, 0.77], [2.59, 1.87, 4.23], [0.55, 8.3, 0.17], [10.48, 9.01, 7.69], [1.21, 0.63, 1.53], [2.56, 6.48, 8.73], [10.27, 5.11, 1.83], [5.44, 4.6, 2.74], [7.47, 7.11, 7.61], [8.39, 2.34, 1.26], [3.4, 0.07, 9.78], [8.02, 4.73, 5.12], [3.29, 9.59, 6.56], [2.6, 3.83, 1.37], [4.79, 1.56, 1.82], [9.14, 0.73, 9.47], [5.35, 3.69, 6.53], [1.2, 3.47, 9.13], [7.25, 7.69, 3.12], [10.43, 6.8, 5.04]], "O": [[2.22, 0.58, 5.84], [7.94, 8.13, 1.26], [3.93, 3.04, 3.06], [5.28, 0.75, 10.63], [4.79, 3.5, 0.86], [2.95, 1.63, 0.65], [3.26, 0.41, 2.9], [1.87, 9.96, 8.05], [5.82, 7.98, 4.41], [9.9, 9.5, 9.69], [7.12, 7.87, 9.51], [8.94, 6.13, 6.29], [3.54, 3.03, 5.72], [8.76, 1.13, 3.01], [6.0, 5.83, 0.86], [1.92, 9.89, 0.16], [3.02, 4.37, 9.88], [5.7, 8.67, 1.86], [10.02, 6.72, 0.67], [10.31, 1.41, 0.4], [0.36, 8.67, 5.78], [1.5, 5.09, 2.59], [7.25, 0.04, 8.65], [2.13, 1.65, 8.96], [4.47, 10.63, 8.03], [1.11, 3.22, 4.76], [4.32, 5.65, 4.27], [1.34, 5.07, 7.91], [0.62, 0.66, 3.78], [6.26, 3.52, 4.69], [7.06, 5.7, 3.4], [5.94, 1.76, 6.87], [0.79, 4.09, 0.37], [5.87, 8.22, 7.0], [8.86, 2.88, 4.88], [3.28, 8.14, 2.36], [5.58, 3.71, 8.69], [8.57, 8.66, 7.25], [1.19, 2.86, 7.09], [9.9, 2.94, 8.83], [6.33, 5.68, 6.33], [3.29, 8.21, 4.93], [8.88, 8.15, 4.11], [9.58, 5.4, 3.83], [4.58, 9.04, 10.24], [4.81, 10.3, 5.46], [1.59, 5.84, 5.31], [1.5, 2.44, 2.48], [7.94, 0.33, 0.53], [0.12, 9.54, 1.8], [4.52, 6.39, 9.5], [7.66, 2.4, 9.8], [7.68, 0.08, 5.39], [6.66, 2.76, 2.27], [0.76, 7.55, 3.41], [9.77, 3.25, 2.4], [0.73, 7.56, 8.75], [8.55, 4.44, 0.68], [3.77, 5.16, 6.97], [3.75, 5.58, 1.83], [5.86, 0.46, 3.13], [3.31, 7.71, 7.39], [7.73, 3.69, 7.05], [2.33, 7.19, 0.02], [10.17, 0.48, 7.62], [8.14, 5.64, 8.9]], "Sc": [[10.42, 9.39, 3.73], [5.98, 1.61, 8.89], [7.95, 6.4, 0.15], [4.53, 9.39, 3.56]], "Ti": [[1.28, 1.06, 7.38], [4.9, 4.7, 10.07], [10.32, 2.34, 3.85], [2.12, 4.28, 6.21], [8.31, 3.83, 8.71]]}}, "density": {"method": "The volume that VASP's r²SCAN+rVV10 gave after the learned potential's quench.", "known_error": "It was 4% from the measured density (root mean square) in 45 oxide glasses and dense films.", "g_per_cm3": 8.2}, "thermal_conductivity": {"method": "Calculated by the harmonic theory of Allen and Feldman, in r²SCAN+rVV10 without spin, by our plane-wave PAW DFT code. That relaxed the cell's atoms again at its volume, to 0.003 eV/Å, and found its force constants by perturbation theory, at 500 eV and Γ. They were interpolated to 4×4×4 wavevectors, with the long-ranged forces of the Born charges. A mode's diffusivity sums its couplings to the others by the heat flux, and we gave that sum's delta function a Gaussian's standard deviation of 1.2 meV, which is four spacings of the lower half of the modes. The modes have Bose–Einstein statistics, and the structure is frozen at every temperature. Anharmonicity, the long free paths of sound waves, any electrons' heat and a film's interfaces are left out.", "known_error": "It usually reads low, and it failed its check on films. For about 55 bulk oxide glasses at room temperature, it gave a median 0.8 of the measured value, and 0.65 to 1.1 for eight in ten. About a quarter of those were measured as diffusivities, which we multiplied by our own heat capacities. For 19 oxide and nitride films the median was 0.8 too, but that range was 0.5 to 1.6, and it predicted the changes between one laboratory's films no better than assuming none. In–Zn and In–Ga–Zn oxides read 0.45 to 0.75, and no oxide of Hf or Zr could be checked. Other temperatures are nearly unchecked, and the cold values can be much lower still, as Si₃N₄'s was at 100 K.", "cautions": ["Some of these results are doubtful; see the notes after them."], "at_300_k_w_per_m_k": 0.871, "along_x_y_and_z_at_300_k_w_per_m_k": [0.861, 0.889, 0.863], "by_temperature_w_per_m_k": {"100 K": 0.395, "150 K": 0.568, "200 K": 0.702, "250 K": 0.8, "300 K": 0.871, "400 K": 0.959, "500 K": 1.01, "600 K": 1.04}, "notes_on_the_results": {"cautions": ["In this cell, some interpolated modes away from Γ are imaginary, and are left out."]}}, "dielectric_response": {"method": "Perturbation theory in r²SCAN+rVV10 by our DFT code, on a shifted 2×2×2 mesh, with the ions' part from the harmonic modes at Γ. One soft mode can dominate that part in a cell.", "known_error": "These weren't themselves checked against measurements. In 356 oxide cells both constants were a median 2% above those of a method in VASP, whose static constant erred by about 25% against measured oxides. That one was 1.6 to 1.8 times too high for five of nine films with much La or Zr, and only 0.4 to 0.6 of the four highest measured constants, those of Nb₂O₅, SrTa₂O₆, LaLuO₃ and a bismuth borate.", "electronic_dielectric_constant": 4.55, "static_dielectric_constant": 18.9, "mean_born_charges_e": {"Hf": 5.03, "O": -2.49, "Sc": 3.89, "Ti": 4.68}}, "notes_on_the_results": {"remarks": ["1 of the 6 melts showed Bragg peaks at first, and ended amorphous only when cooled again, faster."]}, "run_times": ["r²SCAN+rVV10 relaxation, perturbation theory with a field and Allen–Feldman sums in our DFT code (100 atoms): 826 s on 16 vCPUs (AMD EPYC)."]}